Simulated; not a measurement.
{"material": "amorphous SiO₂/largely crystalline HfO₂ with an oxide layer of 50% Dy and 50% Gd, at 3.6×10¹⁴ cations/cm²", "family": "thinner and thicker dipole layers between amorphous silica and largely crystalline hafnia", "design": {"dopant": "Dy", "codopant": "Gd", "share": 50, "cations": 4}, "added_cations_1e14_per_cm2": {"Dy": 1.81, "Gd": 1.81}, "method": "Learned potentials made this structure. NEP89 quenched the two films, and PET-MAD relaxed them, and then, with every mass set to 25 u, melted the middle of the stack at 5000 K, held it at 3200 K for 4.5 ps, cooled it to 1400 K in 9 ps and then to 100 K, and relaxed it. r²SCAN in VASP at 420 eV (PAW, Γ point, dipole correction) then relaxed it for up to 12 steps, towards 0.12 eV/Å. Atoms tagged 0 stayed where the potentials put them, and those tagged 2 moved as one body. A threshold shift is the vacuum step of a blank, which is the same stack with a layer of HfO₂, less this stack's. The learned potential is poor for open 4f shells, so it melted Y in place of Dy, and only the DFT relaxation tells the two apart. There Dy is trivalent, with its 4f electrons held in the core, so their levels are left out of the gap. The learned potential is poor for open 4f shells, so it melted Y in place of Gd, and only the DFT relaxation tells the two apart. There Gd is trivalent, with its 4f electrons held in the core, so their levels are left out of the gap. Our DFT code has no PAW file of Eu, Gd or Yb with 4f in the core, so VASP calculated these cells. The undoped ones are our DFT code's. The blank's layer has as many cations as this one. What HSE06 adds to the blank is taken from a blank with eight. No cell was tested for whether bonds still join the silica to the hafnia.", "check_against_measurements": "At this dose the method failed its check. With La, Al and Y, mean shifts from the blank were 0.165 V off, where predicting no shift gives 0.166, though the three came out in the measured order. From the stack with no layer, which wasn't the check's zero, they were 0.05 V off. The measured values were interpolated or scaled from other doses, and the other elements and quantities are unchecked at this one. Measured with Dy alone, in other stacks: about −0.25 V from a 1 nm cap, of which an unknown share reached the interface (Van Elshocht et al., Journal of Vacuum Science and Technology B 27, 209, 2009). Measured with Gd alone, in other stacks: about −0.35 V from a cap of unknown dose, though +0.11 V without the gate's silicon overlayer (Caraveo-Frescas et al., Applied Physics Letters, 2012).", "limits": "There is no silicon channel, gate metal or fixed charge, and the layer was put at the interface by hand. The potentials have no explicit long-range electrostatics. PET-MAD's energies favour large dipoles more than r²SCAN's do, so it probably exaggerates differences between layers. The slab's free faces can set its gap. The melt's height is fixed by an assumed volume for each oxide, which the added thickness mostly repeats.", "note": "This is one small glass. Its step scatters from glass to glass by 0.6 to 1.2 V, depending on the layer, so only the mean of many is a prediction. A state's shares are of its weight inside VASP's PAW spheres, and another division would give other shares.", "caution": "Some of these results are doubtful; see the notes after them.", "zero_of_the_shifts": "The blank only adds HfO₂ to HfO₂, which should shift nothing, yet its vacuum step lies 0.21 ± 0.05 V from that of the stack with no layer, for an unknown cause. So the zero of these shifts is unsure by about that much, and those from the blank were mostly more negative than the measured ones.", "threshold_shift_of_all_cells_V": {"mean": -0.305, "standard_error": 0.072, "cells": 127, "mean_from_the_stack_with_no_layer": -0.09}, "r2SCAN": {"vacuum_step_hafnia_less_silica_eV": -1.913, "slab_gap_eV": 3.549, "highest_filled_state_shares": {"O": 0.94, "Si": 0.01, "Hf": 0.02, "Dy": 0.0, "Gd": 0.04}, "lowest_empty_state_shares": {"O": 0.17, "Si": 0.0, "Hf": 0.82, "Dy": 0.01, "Gd": 0.0}, "threshold_shift_V": 0.3, "largest_force_left_eV_per_angstrom": 0.111, "dopants": {"Dy": {"effective_coordination_number": 5.74, "oxygen_bond_angstrom": 2.321, "share_of_its_oxygens_on_Si": 0.36, "share_of_its_oxygens_on_Hf": 0.82}, "Gd": {"effective_coordination_number": 4.74, "oxygen_bond_angstrom": 2.282, "share_of_its_oxygens_on_Si": 0.5, "share_of_its_oxygens_on_Hf": 0.7}}, "Si_O_Si_bridges": 40, "oxygens_on_one_Si": 16, "O_O_bonds": 0}, "structure_from_the_learned_potentials": {"cell_angstrom": [10.5, 10.5, 28.0], "elements": "O O O O O O Si O O O O Si O Si O O O O O O Si Si O O O Si O O Si Si O O Si O O O Si Si O O O Si O Si O Si O O O O O Si Si Si O O Si Si O Si O Si O Si O O O Si O O O Si O Hf Hf O O Hf O Hf Hf O O Hf O O Hf O O O O O Hf Hf Hf O O O O O O Hf O Hf O O O Hf O Hf O Hf Hf Hf O O Hf O O O O O O Hf O O O O O O O O Hf O O O Hf Hf O O Hf Hf O O Dy O Gd O O Gd Dy O O O", "tags": "0111001010010010101010111001010000101100101101000110011100100100110111011222112211222222211111112221222212221112211111212111122211211221212221111111111111", "positions_angstrom": [[5.513, 0.102, 5.762], [9.425, 0.815, 10.055], [3.788, 1.497, 16.641], [6.526, 7.205, 10.457], [1.048, 9.253, 6.526], [4.401, 6.578, 8.65], [4.36, 3.675, 9.92], [0.268, 1.223, 5.721], [7.194, 3.944, 12.024], [9.171, 1.807, 7.707], [7.974, 6.078, 5.593], [5.585, 3.964, 12.019], [6.774, 4.021, 6.571], [9.333, 6.546, 8.335], [6.642, 1.66, 14.365], [2.059, 8.61, 8.84], [8.448, 9.037, 10.905], [5.366, 3.629, 8.653], [9.159, 6.67, 9.943], [2.837, 3.448, 9.213], [5.209, 7.632, 9.6], [8.251, 4.642, 6.372], [4.75, 4.981, 10.917], [1.029, 1.685, 16.608], [5.015, 4.244, 13.553], [6.03, 10.327, 8.776], [4.247, 4.987, 6.608], [6.66, 0.268, 10.188], [10.263, 1.562, 8.86], [2.442, 8.404, 10.386], [8.074, 7.434, 7.78], [4.642, 2.486, 6.354], [9.298, 1.867, 6.087], [9.106, 3.44, 5.65], [0.989, 0.63, 13.267], [2.879, 0.58, 6.261], [8.163, 0.126, 10.818], [2.399, 1.172, 17.417], [4.71, 0.629, 8.236], [7.489, 8.835, 5.666], [3.525, 0.014, 12.91], [4.408, 0.924, 6.646], [1.786, 7.031, 10.986], [2.146, 0.421, 12.15], [7.22, 0.104, 7.723], [1.684, 6.873, 12.6], [5.75, 8.758, 8.539], [9.016, 5.047, 7.761], [2.831, 7.26, 6.705], [2.15, 1.67, 11.09], [1.815, 9.623, 11.21], [1.318, 0.357, 6.642], [1.547, 7.996, 7.432], [1.587, 3.052, 10.4], [9.719, 5.252, 13.85], [0.76, 3.814, 11.564], [7.268, 7.373, 6.347], [4.265, 6.544, 7.029], [7.127, 8.66, 16.73], [5.257, 3.793, 7.04], [1.049, 0.831, 8.179], [9.396, 6.824, 13.59], [5.643, 7.14, 6.386], [7.098, 10.354, 6.111], [4.898, 2.68, 11.149], [4.085, 8.316, 10.58], [0.276, 7.023, 7.715], [7.369, 0.394, 13.707], [1.938, 5.397, 13.232], [0.335, 2.945, 9.358], [8.124, 0.929, 5.449], [8.076, 7.46, 10.895], [2.832, 3.874, 15.099], [0.534, 1.974, 22.12], [0.535, 7.229, 22.118], [5.787, 3.127, 22.542], [8.733, 10.329, 14.451], [9.2, 8.939, 16.411], [9.288, 8.379, 22.543], [9.286, 9.814, 21.014], [0.413, 3.012, 18.316], [5.288, 7.378, 18.254], [2.28, 8.377, 22.544], [7.534, 7.23, 22.123], [7.534, 0.725, 20.534], [4.034, 0.725, 20.532], [2.285, 4.563, 21.022], [5.785, 8.378, 22.551], [9.285, 5.936, 22.492], [0.594, 9.466, 15.59], [6.138, 9.804, 18.955], [2.549, 10.056, 17.751], [3.696, 5.704, 14.45], [0.99, 4.436, 14.919], [7.16, 7.943, 18.698], [7.071, 4.222, 16.27], [7.538, 3.451, 20.727], [4.035, 5.976, 20.536], [0.538, 5.968, 20.539], [8.079, 0.901, 12.257], [0.536, 3.442, 20.729], [4.034, 7.227, 22.123], [5.782, 0.687, 22.488], [2.284, 9.812, 21.013], [3.793, 9.011, 15.595], [0.535, 8.692, 20.72], [2.288, 5.935, 22.493], [5.786, 4.568, 21.017], [3.014, 7.579, 13.222], [1.996, 8.308, 16.468], [2.476, 7.162, 18.165], [5.784, 9.815, 21.019], [9.288, 4.565, 21.021], [7.635, 4.328, 18.12], [5.773, 4.577, 18.876], [9.599, 4.747, 18.959], [4.472, 8.94, 13.712], [0.061, 7.674, 17.339], [2.283, 3.124, 22.55], [6.361, 1.358, 17.21], [4.035, 3.45, 20.732], [2.085, 2.032, 18.751], [4.593, 5.426, 16.36], [4.089, 5.82, 18.292], [7.871, 6.305, 17.744], [9.284, 0.684, 22.487], [4.036, 8.698, 20.734], [0.534, 0.718, 20.535], [0.456, 4.526, 16.914], [8.797, 9.311, 18.683], [7.534, 5.977, 20.539], [9.179, 0.426, 16.768], [10.462, 0.856, 14.933], [9.285, 3.126, 22.547], [5.783, 5.936, 22.491], [2.171, 4.704, 18.885], [7.535, 1.981, 22.116], [0.691, 6.076, 18.371], [7.534, 8.699, 20.732], [2.283, 0.682, 22.485], [4.034, 1.977, 22.118], [7.864, 0.723, 18.256], [8.884, 2.485, 18.404], [0.287, 7.522, 13.126], [6.734, 6.497, 15.764], [5.279, 7.049, 14.271], [9.282, 3.519, 12.487], [8.755, 7.421, 14.959], [2.017, 6.501, 15.561], [4.91, 10.118, 17.212], [5.345, 2.865, 15.564], [6.318, 9.672, 13.539], [8.294, 6.904, 12.398], [10.284, 2.825, 14.418]]}, "structure_after_r2SCAN": {"cell_angstrom": [10.5, 10.5, 28.0], "elements": "O O O O O O Si O O O O Si O Si O O O O O O Si Si O O O Si O O Si Si O O Si O O O Si Si O O O Si O Si O Si O O O O O Si Si Si O O Si Si O Si O Si O Si O O O Si O O O Si O Hf Hf O O Hf O Hf Hf O O Hf O O Hf O O O O O Hf Hf Hf O O O O O O Hf O Hf O O O Hf O Hf O Hf Hf Hf O O Hf O O O O O O Hf O O O O O O O O Hf O O O Hf Hf O O Hf Hf O O Dy O Gd O O Gd Dy O O O", "tags": "0111001010010010101010111001010000101100101101000110011100100100110111011222112211222222211111112221222212221112211111212111122211211221212221111111111111", "positions_angstrom": [[5.513, 0.102, 5.762], [9.452, 0.746, 10.003], [3.986, 1.627, 16.406], [6.539, 7.199, 10.454], [1.048, 9.253, 6.526], [4.401, 6.578, 8.65], [4.357, 3.693, 9.905], [0.268, 1.223, 5.721], [7.25, 4.042, 11.856], [9.171, 1.807, 7.707], [7.974, 6.078, 5.593], [5.644, 4.035, 11.929], [6.774, 4.021, 6.571], [9.333, 6.546, 8.335], [6.772, 1.724, 14.28], [2.059, 8.61, 8.84], [8.449, 9.033, 10.905], [5.366, 3.629, 8.653], [9.169, 6.665, 9.942], [2.837, 3.448, 9.213], [5.226, 7.624, 9.594], [8.251, 4.642, 6.372], [4.746, 5.028, 10.863], [1.212, 1.788, 16.426], [5.146, 4.331, 13.472], [6.03, 10.327, 8.776], [4.247, 4.987, 6.608], [6.662, 0.26, 10.188], [10.263, 1.562, 8.86], [2.483, 8.41, 10.36], [8.074, 7.434, 7.78], [4.642, 2.486, 6.354], [9.298, 1.867, 6.087], [9.106, 3.44, 5.65], [1.125, 0.711, 13.175], [2.879, 0.58, 6.261], [8.181, 0.118, 10.777], [2.613, 1.318, 17.206], [4.71, 0.629, 8.236], [7.489, 8.835, 5.666], [3.653, 0.05, 12.751], [4.408, 0.924, 6.646], [1.869, 7.002, 10.902], [2.243, 0.435, 12.052], [7.22, 0.104, 7.723], [1.78, 6.909, 12.514], [5.75, 8.758, 8.539], [9.016, 5.047, 7.761], [2.831, 7.26, 6.705], [2.212, 1.651, 10.974], [1.838, 9.608, 11.193], [1.318, 0.357, 6.642], [1.547, 7.996, 7.432], [1.626, 3.05, 10.374], [9.855, 5.279, 13.729], [0.896, 3.842, 11.572], [7.268, 7.373, 6.347], [4.265, 6.544, 7.029], [7.346, 8.815, 16.522], [5.257, 3.793, 7.04], [1.049, 0.831, 8.179], [9.511, 6.846, 13.497], [5.643, 7.14, 6.386], [7.098, 10.354, 6.111], [4.93, 2.725, 11.135], [4.128, 8.347, 10.58], [0.276, 7.023, 7.715], [7.489, 0.451, 13.628], [2.066, 5.451, 13.154], [0.299, 2.936, 9.423], [8.124, 0.929, 5.449], [8.087, 7.457, 10.887], [2.994, 3.949, 14.977], [0.807, 2.168, 21.844], [0.808, 7.423, 21.842], [6.06, 3.321, 22.266], [8.873, 10.379, 14.318], [9.418, 9.034, 16.245], [9.561, 8.573, 22.267], [9.558, 10.008, 20.739], [0.624, 3.135, 18.113], [5.544, 7.546, 17.957], [2.552, 8.57, 22.269], [7.807, 7.424, 21.848], [7.807, 0.919, 20.258], [4.307, 0.919, 20.256], [2.558, 4.757, 20.746], [6.058, 8.572, 22.275], [9.558, 6.13, 22.216], [0.774, 9.572, 15.423], [6.406, 9.969, 18.714], [2.765, 10.205, 17.555], [3.822, 5.79, 14.335], [1.136, 4.409, 14.721], [7.401, 8.091, 18.471], [7.292, 4.405, 16.048], [7.811, 3.645, 20.451], [4.308, 6.17, 20.261], [0.811, 6.162, 20.263], [8.152, 0.968, 12.172], [0.809, 3.636, 20.454], [4.307, 7.421, 21.847], [6.055, 0.881, 22.213], [2.556, 10.006, 20.737], [3.973, 9.084, 15.391], [0.807, 8.886, 20.444], [2.56, 6.128, 22.217], [6.059, 4.761, 20.742], [3.084, 7.654, 13.13], [2.203, 8.451, 16.287], [2.732, 7.349, 17.974], [6.057, 10.009, 20.743], [9.561, 4.759, 20.745], [7.888, 4.498, 17.873], [6.036, 4.772, 18.627], [9.861, 4.912, 18.708], [4.601, 8.972, 13.504], [0.288, 7.799, 17.166], [2.556, 3.318, 22.274], [6.562, 1.59, 17.066], [4.308, 3.644, 20.456], [2.337, 2.219, 18.518], [4.794, 5.529, 16.174], [4.32, 6.01, 18.076], [8.107, 6.467, 17.527], [9.556, 0.878, 22.211], [4.308, 8.892, 20.458], [0.807, 0.912, 20.259], [0.673, 4.597, 16.698], [9.041, 9.455, 18.442], [7.806, 6.171, 20.263], [9.369, 0.556, 16.568], [10.588, 0.94, 14.81], [9.558, 3.32, 22.271], [6.056, 6.13, 22.215], [2.475, 4.885, 18.632], [7.808, 2.175, 21.84], [0.976, 6.188, 18.078], [7.807, 8.892, 20.456], [2.556, 0.876, 22.21], [4.306, 2.171, 21.842], [8.077, 0.888, 18.028], [9.118, 2.637, 18.183], [0.373, 7.558, 12.995], [6.87, 6.654, 15.58], [5.4, 7.111, 14.056], [9.332, 3.529, 12.344], [8.936, 7.482, 14.868], [2.2, 6.599, 15.479], [5.153, 10.25, 16.949], [5.521, 3.03, 15.43], [6.435, 9.736, 13.448], [8.325, 6.907, 12.388], [10.374, 2.867, 14.282]]}, "notes_on_the_results": {"known_limit": "Where our DFT code holds a lanthanide's 4f shell in the core, it uses pslibrary's PAW files with an added f projector. That projector was set by agreement with VASP, so a repeat in VASP isn't wholly independent. "}, "run_times": ["melt and quench of 2 cells with the learned potential PET-MAD, 64 runs (154 atoms): 1,922 to 4,210 s each on 4 vCPUs (AMD EPYC, Intel Xeon).", "r²SCAN relaxation in VASP, 128 runs (154 atoms): 624 to 10,352 s each on 16 vCPUs (AMD EPYC, Intel Xeon).", "HSE06 single point in VASP, 4 runs (154 atoms): 999 to 1,909 s each on 16 vCPUs (AMD EPYC, Intel Xeon)."]}